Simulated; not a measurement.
{"formula": "Cs2RbGaF6", "space_group": "Fm-3m", "property": "relaxed structure and formation energy", "method": {"name": "r²SCAN", "program": "dft", "known_error": "On oxides and halides in our tests, it missed measured formation enthalpies by 0.07 eV per atom and volumes by 1% on average. Its competing phases and elements may have used any of our builds. Put on one zero, their energies agreed within 0.13 meV per atom in nine of ten, but about one magnetic run in fifty ended in another state."}, "notes": ["A learned potential took the relaxation's first steps, and DFT finished it. No distortion of lower symmetry was looked for, except any that an order of spins or orbitals brings, so the crystal may be unstable against one.", "The hull is built from a list of measured and predicted phases of these elements, in the same method. Most of those were relaxed by a learned potential and then loosely by DFT, which in a few left the potential's cell as it was.", "The formation energy is relative to bcc Cs, bcc Rb, α-Ga and F₂ molecules.", "Our list of phases has no other structure of this formula, so none was compared.", "The relaxed crystal is itself among the listed phases, one from the Materials Project.", "The gap of a halide in r²SCAN is typically 25 to 35% too narrow, by our tests."], "structure": {"cell": {"a": 9.154}, "sites": [["Cs", "8c", 0.25, 0.25, 0.25], ["Rb", "4a", 0, 0, 0], ["Ga", "4b", 0.5, 0.5, 0.5], ["F", "24e", 0.2922, 0, 0]], "relaxed_in": "r²SCAN", "before_relaxation": {"source": "a calculated one from the Materials Project", "space_group": "Fm-3m", "cell": {"a": 9.33}, "sites": [["Cs", "8c", 0.25, 0.25, 0.25], ["Rb", "4a", 0, 0, 0], ["Ga", "4b", 0.5, 0.5, 0.5], ["F", "24e", 0.2922, 0, 0]]}}, "values": {"formation_energy_eV_per_atom": -3.069, "energy_above_hull_meV_per_atom": 0, "cohesive_energy_eV_per_atom": 4.09, "band_gap_eV": 7.2, "gap_is_direct": true, "least_direct_gap_eV": 7.2, "density_g_per_cm3": 4.63, "volume_Å3_per_atom": 19.18, "magnetic_order": "none", "dimensions_of_bonding": 3, "is_polar": false, "nearest_neighbours_Å": {"Ga–F": 1.9, "Rb–F": 2.67, "Cs–F": 3.26}, "neighbours": {"Cs": "12 F at 3.26 Å [distorted CsF₁₂ cuboctahedron]", "Rb": "6 F at 2.67 Å [RbF₆ octahedron]", "Ga": "6 F at 1.90 Å [GaF₆ octahedron]", "F": "1 Ga at 1.90 Å, 1 Rb at 2.67 Å and 4 Cs at 3.26 Å"}, "shortest_distances_of_other_pairs_Å": {"Cs–Rb": 3.96, "Cs–Ga": 3.96}, "lowest_mixture_of_other_formulas": [{"formula": "Cs3GaF6", "space_group": "I4/m", "share_of_atoms": 0.667, "formation_energy_eV_per_atom": -3.05, "structure_is_by_analogy": true}, {"formula": "Rb3GaF6", "space_group": "I4/m", "share_of_atoms": 0.333, "formation_energy_eV_per_atom": -3.048, "structure_is_by_analogy": true}], "energy_above_that_mixture_meV_per_atom": -20}, "notes_on_the_results": {"notes": ["No moments survive from a start with parallel spins.", "The band gap is direct, at Γ."]}, "run_times": {"relaxation_and_ground_state": ["The learned potential PET-MAD, first guess at the structure, which DFT may not use (10 atoms): 13 s on 4 vCPUs (AMD EPYC).", "r²SCAN single point, 2 runs (10 atoms): 6 s (4×4×4 k-mesh, spin-polarised) and 7 s (6×6×6 k-mesh) on 4 vCPUs (AMD EPYC).", "r²SCAN relaxation (10 atoms, 4×4×4 k-mesh, 5 steps): 9 s on 4 vCPUs (AMD EPYC).", "r²SCAN single point with band energies, 2 runs (10 atoms, 4×4×4 k-mesh): 7 s (bands at 2 k-points) and 8 s (bands at 32 k-points) on 4 vCPUs (AMD EPYC).", "Together these used 3.3 vCPU-minutes."]}}